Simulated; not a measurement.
{"formula": "V2MnGa", "space_group": "Immm", "property": "Bader charges", "method": {"name": "r²SCAN, with Bader's analysis of the density", "program": "our DFT code", "known_error": "In our tests on over 100 crystals, our DFT code's and VASP's mean charges of an element differed by 0.01 e in the median, and by about 0.3 e at most, in perchlorates, where our DFT code's match a calculation with all the electrons."}, "notes": ["A Bader charge is not an oxidation state: in a salt it's usually smaller, and in an alloy it also counts how the atoms share the space.", "Our own script averages the atoms' charges, and gives any maximum of the density on a bond between two like atoms of a non-metal or metalloid to those atoms.", "Electrons between the atoms, as in an electride, count as an atom's unless the density has a maximum there.", "The remaining notes are on the crystal's structure and ground state.", "r²SCAN can give a metal moments that are too large, or that the real one lacks, and can choose the wrong order.", "r²SCAN's large moments on V made several metals' volumes over 5% too large in our tests."], "values": {"mean_charges_e": {"V": 0.48, "Mn": -0.25, "Ga": -0.72}, "mean_basin_volumes_Å3": {"V": 12.2, "Mn": 14.1, "Ga": 16.5}}, "structure": {"cell": {"a": 3.18, "b": 4.133, "c": 8.375}, "sites": [["V", "4i", 0, 0, 0.2425], ["Mn", "2b", 0, 0.5, 0.5], ["Ga", "2d", 0.5, 0, 0.5]], "relaxed_in": "r²SCAN", "starting_structure": "a calculated one from the Alexandria database"}, "ground_state": {"method": "r²SCAN", "program": "our DFT code", "energy_above_hull_meV_per_atom": 41, "magnetic_order": "antiferromagnetic"}, "run_times": {"this_property": ["Our DFT code, r²SCAN single point with Bader charges (8 atoms, 780 k-points, spin-polarised): 21 s on 16 vCPUs (AMD EPYC)."]}}